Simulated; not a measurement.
{"formula": "Mg3In2Sn6", "space_group": "P-1", "property": "band gap", "method": {"name": "HSE06, without phonons or spin–orbit coupling", "program": "dft", "known_error": "In our tests HSE06 closed several narrow gaps, of up to 0.3 eV, and an optical one of 0.75 eV. A zero can also be false where the real crystal has a lower symmetry."}, "notes": ["The remaining notes are on the crystal's structure and ground state.", "r²SCAN puts grey tin, the reference for Sn, about 0.1 eV per atom too far below white tin, the metal (against the real difference in Mehl et al., arXiv:2010.07168). So a metal's formation energy can be about 0.1 eV too high for each Sn atom, as our fit to measured intermetallics also finds, with a wide scatter. That changes its energy above the hull only where elemental Sn is a competing phase."], "caution": "The crystal's structure or ground state is in some doubt; see the notes after the results.", "values": {"band_gap_eV": 0.0, "band_gap_with_spin_orbit_eV": null}, "structure": {"cell": {"a": 5.666, "b": 5.734, "c": 8.952, "alpha": 99.82, "beta": 87.08, "gamma": 101.35}, "sites": [["Mg", "1a", 0, 0, 0], ["Mg", "2i", 0.1989, 0.097, 0.3751], ["In", "2i", 0.1556, 0.5583, 0.1605], ["Sn", "2i", 0.2628, 0.6476, 0.524], ["Sn", "2i", 0.2999, 0.191, 0.7215], ["Sn", "2i", 0.4309, 0.7667, 0.8685]], "relaxed_in": "r²SCAN", "starting_structure": "a calculated one from the Alexandria database"}, "ground_state": {"method": "r²SCAN", "program": "dft", "energy_above_hull_meV_per_atom": 153, "band_gap_eV": 0.0, "band_gap_with_spin_orbit_eV": 0.0, "magnetic_order": "none"}, "notes_on_the_results": {"notes": ["HSE06 with spin–orbit coupling wasn't run, since so plain a metal would have no gap with it either.", "The remaining notes are on the crystal's structure and ground state.", "The crystal's relaxation moved far from the starting structure."]}, "run_times": {"this_property": ["HSE06 single point with band energies (11 atoms, 60 k-points, bands at 12 k-points): 38 s on 16 vCPUs (AMD EPYC)."]}}